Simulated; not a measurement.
{"formula": "PbAcO2Br", "space_group": "I4mm", "property": "one free layer's structure and bands, and the energy to peel it off the crystal", "method": {"name": "r²SCAN+rVV10", "program": "dft", "known_error": "In our tests its exfoliation energies lay within the wide scatter of measurements for three crystals and 35% under the one measurement for a fourth, the gaps of 11 monolayers were on average a fifth narrower than tunnelling spectra give on a substrate (which itself narrows them), and the ionisation energies of three dichalcogenides were within 0.15 eV of the usual values on a substrate, so that with the narrow gaps their affinities came out 0.4 to 0.6 eV too large, while wide-gap BN's ionisation energy was 1.5 eV too small."}, "notes": ["A layer's two faces differ, and the crystal's layers all point one way, so the free layer's energy includes that of the field across it, which the crystal lacks.", "The layer is polar, so its ionisation energies and affinities are for its lower face and then its upper one, by the heights in its structure.", "The layer's values leave out spin–orbit coupling, which can narrow a gap by up to about 1 eV, and move its edges, where they have Pb or Ac states.", "The layer was relaxed with about 14 Å of vacuum between its images, keeping its symmetry, and wasn't tested for distortions or unstable vibrations. Its cell is converged to about 0.3% by its stress, with any steps made between relaxations in fixed cells.", "The space group and the ground state are the bulk crystal's, as are the sizes of the errors in the later notes, though their warnings about the method hold for the layer too.", "The remaining notes are on the crystal's structure and ground state.", "The gap in r²SCAN+rVV10 is typically 20 to 30% too narrow, by our tests.", "With spin–orbit coupling a gap in r²SCAN+rVV10 is usually too narrow, so it needn't be nearer the real one than the gap without."], "caution": "Some of these results are doubtful; see the notes after them.", "values": {"exfoliation_energy_meV_per_Å2": 28.3, "exfoliation_energy_meV_per_atom": 99, "layer_band_gap_eV": 3.07, "layer_gap_is_direct": false, "layer_least_direct_gap_eV": 3.4, "layer_valence_top_at": "X", "layer_conduction_bottom_at": "Γ", "layer_ionisation_energy_eV": [6.87, 5.06], "layer_electron_affinity_eV": [3.8, 1.99], "layer_step_in_vacuum_level_eV": 1.81, "layer_magnetic_order": "none", "layer_thickness_between_outermost_nuclei_Å": 4.07, "layer_strain_when_freed_percent": -0.8, "layer_spacing_in_the_crystal_Å": 6.46, "shortest_contact_between_layers_Å": 3.75}, "structure": {"free_layer": {"layer_group_in_its_standard_setting": "p4mm", "cell": {"a": 4.141, "b": 4.141, "gamma": 90.0}, "columns": ["element", "x", "y", "height_Å"], "atoms": [["Pb", 0.0, 0.0, 2.035], ["Ac", 0.5, 0.5, -0.385], ["O", 0.0, 0.5, 0.917], ["O", 0.5, 0.0, 0.917], ["Br", 0.0, 0.0, -2.035]], "relaxed_in": "r²SCAN+rVV10"}, "bulk_crystal": {"cell": {"a": 4.176, "c": 12.914}, "sites": [["Pb", "2a", 0, 0, 0], ["Ac", "2a", 0, 0, 0.3165], ["O", "4b", 0, 0.5, 0.4106], ["Br", "2a", 0, 0, 0.6788]], "relaxed_in": "r²SCAN+rVV10", "starting_structure": "a calculated one from the Alexandria database"}}, "ground_state": {"method": "r²SCAN+rVV10", "program": "dft", "energy_above_hull_meV_per_atom": 23, "magnetic_order": "none"}, "notes_on_the_results": {"notes": ["Where the edges lie is less sure than the gap, since other valleys may come close.", "The layer's gap in HSE06 isn't given, since that is set up only for a layer with a gap of its own whose two faces' vacuum levels differ by under 0.5 eV.", "In the DFT code's r²SCAN+rVV10, with no dipole correction, the layer's gap is 3.03 eV with spin–orbit coupling and 3.14 eV without. Without the dipole correction, the field of the layer's images can move both these results, so neither can be set against the 3.07 eV that it has with that correction.", "The gap with spin–orbit coupling isn't given as a value, since its run lacks a dipole correction.", "The shortest contact between the crystal's layers is Pb–Br, which may be partly a chemical bond, unlike those in the van der Waals crystals of our tests."]}, "run_times": {"this_property": ["r²SCAN+rVV10 single point, 5 runs (5 atoms): from 18 s to 61 s (both of those: 180 k-points) on 4 vCPUs (Intel Xeon), summing to 3.0 min.", "r²SCAN+rVV10 relaxation in a fixed cell, 3 runs (5 atoms, 36 k-points, cell with vacuum): from 54 s (4 steps) to 71 s (5 steps) on 4 vCPUs (Intel Xeon), summing to 3.1 min.", "r²SCAN+rVV10 single point with band energies, 5 runs (5 atoms, cell with vacuum): from 40 s (32 k-points, bands at 7 k-points) to 65 s (36 k-points, bands at 42 k-points) on 4 vCPUs (Intel Xeon), summing to 4.3 min.", "r²SCAN+rVV10+SOC single point with band energies, 2 runs (5 atoms, 32 k-points, cell with vacuum): 36 s (bands at 11 k-points) and 2.7 min (with a search for the band edges over many further k-points) on 16 vCPUs (Intel Xeon).", "Together these used 94 vCPU-minutes."]}}